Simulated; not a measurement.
{"formula": "NiScF6", "space_group": "R-3", "property": "magnetic ground state among collinear orders", "method": {"name": "r²SCAN+U (U = 2.4 eV on Ni)", "program": "dft", "known_error": "On oxides and halides with a U in our tests, it told rightly whether a magnet has a net moment or is an antiferromagnet in 158 of 184, missed measured ordered moments by 0.3 μB on average, and gave an order to 10 of 11 that really have none. Its competing phases and elements may have used one too. Put on one zero, their energies agreed within 0.13 meV per atom in nine of ten, but about one magnetic run in fifty ended in another state."}, "notes": ["The moments are spins alone, and a site's is that within a sphere whose radius is about 0.4 of its atom's shortest bond.", "In our tests on five chlorides and bromides, the gap in r²SCAN with a U was up to 1.5 eV too narrow. We have tested no fluoride, whose gap may be several eV too narrow."], "caution": "Some of these results are doubtful; see the notes after them.", "structure": {"cell": {"a": 5.159, "c": 13.523}, "sites": [["Ni", "3a", 0, 0, 0], ["Sc", "3b", 0, 0, 0.5], ["F", "18f", 0.06, 0.3454, 0.5861]], "relaxed_in": "r²SCAN+U (U = 2.4 eV on Ni)", "starting_structure": "a calculated one from the Open Quantum Materials Database"}, "values": {"magnetic_order": "antiferromagnetic", "kind_of_order_is_decided_in_this_method": true, "net_moment_μB_per_formula_unit": 0.0, "site_moments_μB": {"Ni": [2.26, -2.26], "F": [0.1, -0.1]}, "list_of_orders": [{"order": "the ground state's order (spins opposed in none of the Ni–Ni pairs at 5.16 Å and all at 5.40 Å)", "energy_meV_per_magnetic_atom": -2.8}, {"order": "spins opposed in 2/3 of the Ni–Ni pairs at 5.16 Å and 1/3 at 5.40 Å", "energy_meV_per_magnetic_atom": -2.4}, {"order": "spins opposed in 2/3 of the Ni–Ni pairs at 5.16 Å and 2/3 at 5.40 Å", "energy_meV_per_magnetic_atom": -0.3}, {"order": "parallel spins", "energy_meV_per_magnetic_atom": 0}]}, "ground_state": {"method": "r²SCAN+U", "program": "dft", "energy_above_hull_meV_per_atom": 31}, "notes_on_the_results": {"notes": ["By their coarse meshes of k-points, the list's energies can be several meV off.", "Spins are parallel out to 5.16 Å, and opposed in all of the Ni–Ni pairs at 5.40 Å and in all at 7.47 Å. The spins form alternating (001) layers, 4.5 Å apart.", "This is the lowest state found from nine collinear starts. The list's distances and energies, per Ni, are from rougher runs with fewer k-points, on the structure relaxed from parallel spins. With the full k-points, and relaxed only where that promised a gain, this state lies 2.8 meV per Ni below parallel spins. Relaxing this order promised next to no gain, so its structure is the one to which the parallel start relaxed. The list leaves out the state without moments, which lies at +1214.", "The electrons with a U may settle in several states, and this is the lowest that a search found in this cell."]}}